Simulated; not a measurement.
{"formula": "Li2EuHfF8", "space_group": "I-4", "property": "band gap", "method": {"name": "HSE06, without phonons or spin–orbit coupling, but for the values that name the coupling", "program": "our DFT code", "known_error": "In our tests on three rock-salt chalcogenides of divalent europium, HSE06's gap was 1 to 1.5 eV narrower than the measured one, and we have no test on its other compounds."}, "notes": ["The least direct gap is taken within one spin.", "With divalent europium this gap depends on the code: VASP's is usually about 0.3 eV narrower than our DFT code's.", "That is with the moments along c, and is only an estimate, since a magnet's band edges may be other states in the two methods.", "Coordinates of k are in the reciprocal axes of the conventional cell.", "The remaining notes are on the crystal's structure and ground state.", "r²SCAN can make the volume of a compound of divalent Eu 5% too small.", "r²SCAN puts europium's filled 4f states too high, so the real gap may be much wider than r²SCAN's.", "r²SCAN can choose the wrong magnetic order, or give one to a crystal that really has none."], "caution": "The crystal's structure or ground state is in some doubt; see the notes after the results.", "structure": {"cell": {"a": 5.159, "c": 10.949}, "sites": [["Li", "2a", 0, 0, 0], ["Li", "2c", 0, 0.5, 0.25], ["Eu", "2b", 0, 0, 0.5], ["Hf", "2d", 0, 0.5, 0.75], ["F", "8g", 0.1292, 0.2849, 0.9078], ["F", "8g", 0.1852, 0.7886, 0.3129]], "relaxed_in": "r²SCAN", "starting_structure": "a calculated one, made by putting other elements into a structure from the Materials Project or the Crystallography Open Database and relaxing it with the learned potential PET-OMat"}, "values": {"band_gap_eV": 3.2, "gap_type": "between opposite spins", "valence_top_at": "zone-boundary point k = (0, 0, 1)", "conduction_bottom_at": "zone-boundary point k = (0.5, 0.5, 0)", "least_direct_gap_eV": 3.21, "least_direct_gap_at": "zone-boundary point k = (0.5, 0.5, 0)", "band_gap_with_spin_orbit_eV": 2.93}, "ground_state": {"method": "r²SCAN", "program": "our DFT code", "energy_above_hull_meV_per_atom": 2, "band_gap_eV": 0.87, "band_gap_with_spin_orbit_eV": 0.61, "magnetic_order": "ferromagnetic", "kind_of_order_is_decided_in_this_method": false}, "notes_on_the_results": {"notes": ["The valence top is in the majority spin, and the conduction bottom in the other.", "The gap with spin–orbit coupling is HSE06's, less the 0.27 eV that the coupling takes from the gap in r²SCAN on this structure.", "The remaining notes are on the crystal's structure and ground state.", "The magnetic order is undecided, since the lowest states are too close to rank with confidence."]}, "run_times": {"this_property": ["Our DFT code, HSE06 single point (12 atoms, 4×4×4 k-mesh, spin-polarised): 22 s on 16 vCPUs (Intel Xeon)."]}}